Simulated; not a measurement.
{"formula": "Zr2Cu7", "space_group": "C2/m", "property": "plasma frequency and Fermi velocity", "method": {"name": "r²SCAN", "program": "The DFT code and BoltzTraP2 26.3.1", "known_error": "In our tests on 28 metals, its plasma frequencies missed the measured ones by 13% in the median and were mostly too high, most of all in the magnets Fe and FeSn, at 1.7 and 2.6 times the measured."}, "notes": ["BoltzTraP2 interpolated the bands from 3598 irreducible k-points. The sums over the Fermi surface are at 300 K, without spin–orbit coupling. The plasma frequency is Drude's, unscreened. All electrons are taken to have one mean free path λ, which isn't calculated. Correlations that make electrons heavier are left out."], "values": {"plasma_frequency_eV": 3.6, "rms_fermi_velocity_1e5_m_per_s": 3.3, "resistivity_times_mean_free_path_1e-16_ohm_m2": 13.5, "lowest_plasma_frequency_eV": 3.2, "highest_plasma_frequency_eV": 4.13, "resistivity_times_mean_free_path_along_best_axis_1e-16_ohm_m2": 10.6, "resistivity_times_mean_free_path_along_worst_axis_1e-16_ohm_m2": 16.3}, "structure": {"cell": {"a": 4.792, "b": 8.316, "c": 6.463, "beta": 106.06}, "sites": [["Zr", "4i", 0.3959, 0, 0.7319], ["Cu", "2a", 0, 0, 0], ["Cu", "4e", 0.25, 0.25, 0], ["Cu", "8j", 0.1291, 0.1638, 0.3472]], "relaxed_in": "r²SCAN", "starting_structure": "a calculated one, made by putting other elements into a structure from the Materials Project or the Crystallography Open Database and relaxing it with the learned potential PET-OMat"}, "ground_state": {"method": "r²SCAN", "program": "dft", "energy_above_hull_meV_per_atom": 6, "magnetic_order": "none"}, "notes_on_the_results": {"notes": ["The plasma frequency is 4.13 eV at 20° from [10−1], 3.42 along b and 3.20 at 2° from [101], with a root mean square of 3.60. On their own k-mesh, these sums have 0.63 states per eV and atom at the Fermi level.", "The resistivity times λ is 10.6 × 10⁻¹⁶ Ω m² at 18° from a, 14.9 along b and 16.3 at 18° from the normal to the ab plane, with a harmonic mean of 13.5."]}, "run_times": {"this_property": ["r²SCAN single point with band energies, 11 runs (9 atoms, 384 k-points): from 13 s (bands at 196 k-points) to 40 s (bands at 320 k-points) on 16 vCPUs (AMD EPYC), summing to 3.9 min.", "BoltzTraP2, band interpolation and Boltzmann transport, 3 runs (9 atoms, 5 bands): from 4 s (196 irreducible k-points) to 14 s (1,290 irreducible k-points) on 4 vCPUs (AMD EPYC), summing to 23 s.", "BoltzTraP2, band interpolation and Boltzmann transport (9 atoms, 5 bands, 3,598 irreducible k-points): 47 s on 32 vCPUs (AMD EPYC).", "Together these used 89 vCPU-minutes."]}}